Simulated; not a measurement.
{"formula": "SrBe2N2", "space_group": "I4/mcm", "property": "point defect", "of": {"defect": "Be vacancy"}, "method": {"name": "HSE06 supercell at one k-point, with the atoms held where r²SCAN left them after a search in PBEsol, and corrected for its size", "program": "VASP 6.6.1, with our DFT code for the band gap and the permittivities, and pydefect 0.10.1 for the correction"}, "notes": ["Charges from +4 to −2 were calculated, in a supercell of 80 atoms whose images lie 10.9 Å apart. There, at one mean-value k-point, away from Γ, VASP relaxed 26 defect structures with PBEsol, and then, with r²SCAN, the best at each charge that the defect held. A relaxation stops, often at its first step in the second functional, once it is predicted to gain under 4 meV more in the first or 8 meV in the second, and that gain is counted. One that runs out of steps may have up to 50 meV left. The size correction (after Kumagai and Oba) uses a static permittivity of 10.3 to 15.2 by axis.", "Each charge's spin was chosen at a k-point that splits degenerate levels, and in PBEsol unless another came close there, so a higher one may be the true one. Only the nearest neighbours are listed, so longer bonds may be left out.", "The remaining notes are on the crystal's structure and ground state.", "The gap in r²SCAN is typically 20 to 30% too narrow, by our tests."], "caution": "Some of these results are doubtful; see the notes after them.", "structure": {"cell": {"a": 5.598, "c": 7.564}, "sites": [["Sr", "4a", 0, 0, 0.25], ["Be", "8h", 0.127, 0.627, 0], ["N", "8h", 0.3321, 0.8321, 0]], "relaxed_in": "r²SCAN", "starting_structure": "a measured one from the Crystallography Open Database"}, "values": {"host_band_gap_eV": 3.06, "stable_charges": null, "transition_levels": [{"charges": "+4/+3", "above_valence_band_eV": 0.07, "below_conduction_band_eV": 3.0}, {"charges": "+3/0", "above_valence_band_eV": null, "below_conduction_band_eV": null}, {"charges": "0/-1", "above_valence_band_eV": 1.26, "below_conduction_band_eV": 1.81}, {"charges": "-1/-2", "above_valence_band_eV": 1.65, "below_conduction_band_eV": 1.41}]}, "ground_state": {"method": "r²SCAN", "program": "our DFT code", "energy_above_hull_meV_per_atom": 0, "magnetic_order": "none"}, "notes_on_the_results": {"notes": ["VASP then ran HSE06 on eight of the defect's structures and on the perfect cell, with the atoms held. Those are the states that were stable in r²SCAN or might become so, and the hybrid hasn't tested any other charge. The valence-band top is the perfect cell's highest level, moved by r²SCAN's step from its k-point to the true top, and the gap of 3.1 eV is HSE06's by our DFT code.", "The study in r²SCAN has these doubts. The closed shell at a charge of +2 came out unstable beside a stable open one, from whose structure it wasn't started. So a lower form or spin of it may have been missed, and its energy and levels aren't settled. The hybrid ran only on its structures, so a level beside a charge of +2 isn't settled here either.", "As the Fermi level rises through the gap, the defect's charge seems to go from +4 to +3, then 0, then −1, then −2. (+4/+3) lies 0.07 eV above the valence-band top and 3.00 eV below the conduction-band bottom. (+3/0) isn't settled, and came out 0.86 eV above the valence-band top and 2.21 eV below the conduction-band bottom. It takes more than one electron at once (negative U), and there the charge +2 lies 0.29 eV higher and +1 lies 1.27 eV higher. (0/−1) lies 1.26 eV above the valence-band top and 1.81 eV below the conduction-band bottom. (−1/−2) lies 1.65 eV above the valence-band top and 1.41 eV below the conduction-band bottom.", "Counting from the valence-band top, the study from r²SCAN's energies, in the same gap, has (+4/+3) at 0.09 eV; (+3/0) at 0.74 eV; (0/−1) at 1.44 eV; (−1/−2) at 1.81 eV. Not all of that study's levels are settled.", "At a charge of −2, its 3 nearest N (at first 1.62 to 1.67 Å away) move about 0.2 Å outwards. At a charge of −1, with one unpaired electron and 65% of the atoms' spin on one N, its 3 nearest N (at first 1.62 to 1.67 Å away) move about 0.2 Å outwards. At a charge of 0, with two unpaired electrons and 65% of the atoms' spin on two N, its 3 nearest N (at first 1.62 to 1.67 Å away) move about 0.15 Å outwards. At a charge of +3, with one unpaired electron and 65% of the atoms' spin on one N, one N atom nearby moves 1.7 Å, into the empty site, and then has 2 N at 1.45 Å. At a charge of +4, one N atom nearby moves 1.8 Å, into the empty site, and then has 2 N at 1.35 Å.", "At a charge of +4, HSE06 leaves a force of 0.9 eV/Å, net of any in the perfect cell, on an atom, so that state might gain up to some tenths of an eV by relaxing.", "At a charge of 0 or above, the vacancy's holes can bond the anions around it in many ways. So further starting structures brought those anions together, or moved one towards the empty site. The most promising new structures, if any, were also relaxed in r²SCAN, and count where it finds them clearly lower. A still lower one isn't ruled out. That near the valence-band top, and at so high a charge, (+4/+3) may not lie in the gap at all, given the error of the correction for the cell's size.", "HSE06 often makes so wide a gap too narrow, by a few tenths of an eV or, in the widest, by over 2 eV, so levels may lie further from one edge or both than is given, and one just inside the true gap may be missed."], "on_the_method": {"known_error": "This sort of defect wasn't checked systematically, but donors' levels deeper than 0.1 eV were 0.3 eV from measured ones on average, and anion vacancies' 0.5 eV."}}, "run_times": {"this_property": ["Our DFT code, r²SCAN single point (10 atoms, 75 k-points): 5 s on 4 vCPUs (Intel Xeon 6975P-C).", "Our DFT code, HSE06 single point with band energies (10 atoms, 75 k-points, bands at 6 k-points): 44 s on 16 vCPUs (AMD EPYC).", "Our DFT code, r²SCAN single point with band energies (10 atoms, 6×6×6 k-mesh, bands at 4 k-points): 7 s on 4 vCPUs (Intel Xeon 6975P-C).", "Our DFT code, r²SCAN DFPT Γ-point phonons, permittivity and Born charges with their ground state (10 atoms, 5×5×5 k-mesh, further k-points of its own for the field's response): 14 s on 16 vCPUs (AMD EPYC).", "pydefect, finite-size charge corrections, 36 runs: 2 to 5 s each on 4 vCPUs, summing to 88 s.", "Its runs, timed or not, include those on the perfect crystal, and the semilocal search for the defect's structures."]}}